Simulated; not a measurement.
{"fragment": "AlH2(CH2CHCH2)", "formula": "AlC3H7", "face": "NiAl(100)", "about": "Part of a network of reactions for the thermal atomic layer deposition of NiAl on itself. The slab was cut from the crystal at rev-vdW-DF2's lattice (a = 2.881 Å), and is 8.6 Å thick, with its lowest 57% of atoms held and Al outermost. In rev-vdW-DF2 its surface energy is 26% above that of the lowest face that was tried, (110), at chemical potentials midway between those of the film's equilibria with its two neighbouring solids. In rev-vdW-DF2's tests of this slab with Cl, CO and an adatom, a finer k-mesh than the energies' moved an energy of adsorption by up to 0.02 eV (1.4%), a wider cell (where the site was the same) by 0.007 eV (0.4%), and more held layers by 0.03 eV (1.9%), where the percentages are of those energies' mean size.", "method": "Plane-wave PAW DFT. rev-vdW-DF2 made the structures and vibrations, from starts that learned potentials proposed, and r²SCAN+rVV10, optB88-vdW and RPBE are single points on those structures. optB88-vdW is close kin to rev-vdW-DF2, so their agreement shows little, and RPBE has no dispersion, so it binds large fragments too weakly. A star marks what is adsorbed. Each fragment is alone in its cell on a clean face, where a film that grows is crowded and rough. Energies are electronic, with no zero-point energy unless they say so. The slab is Al48Ni36, with its lowest 48 atoms held, in a cell of 1.00 nm² by 25 Å, with a dipole correction. Its k-mesh is 2×2 shifted for structures and 3×3 shifted for energies, which are extrapolated from a Gaussian smearing of 0.2 eV. Each energy had a search for lower electronic states. rev-vdW-DF2's also tested for a magnet, and the other methods have spin only where it found one. Free molecules and solids were relaxed in rev-vdW-DF2 too, in cells and meshes of their own, and each method has one cutoff for them and the slab. Atoms count as bonded within 1.22 times the sum of their covalent radii plus 0.1 Å, and hollows of different stacking aren't told apart. Wavenumbers are with the slab held still, so by the reduced mass the stretch of a bond to one of its atoms is too low, by up to about half where that atom is much the lighter.", "search": "The learned potential PET-MAD relaxed 112 starts, which were made by docking it at random sites. It then tried 64 changes to the lowest. Another learned potential relaxed 144 more starts. DFT relaxed 5 of the proposed structures.", "known_errors": ["Against 9 binding energies of H, O and small molecules on Ru, Rh and Ir, derived from measurements, the mean absolute error was 0.33 eV (29% of the mean size) in rev-vdW-DF2, 0.49 (43%) in r²SCAN+rVV10, 0.33 (29%) in optB88-vdW and 0.29 (25%) in RPBE. In rev-vdW-DF2, all of them were too strong. RPBE's error is mostly that of NH₃ and two alkanes, which it binds too weakly or not at all. In rev-vdW-DF2, 7 differences between them of over 0.2 eV (0.61 on average) were 25% off, and 100% had the right sign. So rev-vdW-DF2 missed our pass mark (0.2 eV and 25%, with differences under 50% off and 85% right in sign). Trends between faces are barely tested. No measured case had a halogen, a precursor or a large ligand, or was on Mo or a compound.", "In all 26 whole reactions that were checked against tabulated enthalpies (of metal halides, carbonyls and RuO₄), all four methods put the way from the gaseous precursor to the film too far uphill, by a mean 1.6 to 1.9 eV a molecule (47% to 57% of the mean size). Their spread doesn't show this error, and how it's shared among the steps is unknown.", "A random 75 early fragments were searched again, about three times as hard and from another seed. In rev-vdW-DF2 that found a state over 0.1 eV lower (3% of a mean formation energy) in 6 of them, by at most 0.8 eV. The larger ones among them had had about 50 to 65 starts on PET-MAD, where later ones have 112."], "first_starts_that_became_something_else_on_PET-MAD": {"AlH(CH2CHCH2)* + H*": 3, "AlH2* + CH2CHCH2*": 2, "Al(CH2CHCH2)* + 2 H*": 1, "Al* + CH2CHCH2* + 2 H*": 1}, "adsorption_energy_eV": {"reaction": "AlH2(CH2CHCH2)(g) → AlH2(CH2CHCH2)*", "rev-vdW-DF2": -3.29, "r²SCAN+rVV10": -3.58, "optB88-vdW": -3.28, "RPBE": -2.31, "range": "1.27 eV, 41% of their mean size (0.30 eV without RPBE)", "signs": "agree"}, "formation_energy_eV": {"reaction": "Al(solid) + 3 CH4(g) → AlH2(CH2CHCH2)* + 2.5 H2(g)", "rev-vdW-DF2": 0.81, "r²SCAN+rVV10": 0.93, "optB88-vdW": 0.63, "RPBE": 2.04, "range": "1.41 eV, 128% of their mean size (0.30 eV without RPBE)", "signs": "agree"}, "desorption": {"about": "Whole, by detailed balance with an ideal gas, assuming that every collision sticks with no barrier, on 15 sites a nm². It may react sooner. The adsorbate's atoms vibrate harmonically on a rigid slab, with imaginary modes and those under 50 cm⁻¹ raised to that, which understates the entropy of what is loosely bound.", "°C": [200, 300, 400], "rev-vdW-DF2_zero_point_change_on_adsorbing_eV": 0.01, "free_energy_of_adsorption_at_10_Pa_eV": {"rev-vdW-DF2": [-1.84, -1.54, -1.24], "r²SCAN+rVV10": [-2.14, -1.84, -1.54], "optB88-vdW": [-1.84, -1.53, -1.23], "RPBE": [-0.87, -0.57, -0.26]}, "log10_rate_constant_per_s": {"rev-vdW-DF2": [-15.7, -9.6, -5.4], "r²SCAN+rVV10": [-18.8, -12.2, -7.6], "optB88-vdW": [-15.6, -9.5, -5.3], "RPBE": [-5.3, -1.0, 1.9], "range": [13.5, 11.2, 9.5], "range_without_RPBE": [3.2, 2.7, 2.3]}}, "in_rev-vdW-DF2": {"bonded": "Al to 4 Al; C to 1 Al (×2); H to 1 Al (×2)", "bonds_to_the_slab_Å": {"Al1–Al(s)": [2.62, 2.78, 2.79, 2.9], "C5–Al(s)": [2.1], "C7–Al(s)": [2.04], "H10–Al(s)": [1.72], "H11–Al(s)": [1.7]}, "own_bonds_Å": {"Al1–C2": 1.97, "Al1–C5": 2.52, "C2–C5": 1.55, "C5–C7": 1.54, "Al1–H10": 1.82, "Al1–H11": 1.83}, "bader_charge_e": "not given, as its basins were doubtful", "work_function_eV": {"clean": 4.22, "with_it": 4.18}, "largest_move_of_a_slab_atom_Å": 0.16, "wavenumbers_cm-1": "105 135 149 173 205 234 329 393 524 537 590 601 620 685 819 911 950 981 990 1005 1051 1066 1145 1214 1303 1360 1376 1464 2838 2878 2924 2962 3026", "poses_and_their_eV_above_it_on_the_structures_mesh": [["Al to 4 Al; C to 1 Al (×2); H to 1 Al (×2)", 0.0], ["Al to 4 Al and 1 Ni; C to 1 Al (×2); H to 1 Al (×2)", 0.04], ["Al to 4 Al; C to 1 Al (×2); H to 1 Al (×2)", 0.07], ["Al to 4 Al; C to 1 Al (×3); H to 1 Al", 0.22]], "structure_Å": "Al1 0.00 0.00 1.83; C2 -0.21 1.42 3.18; H3 -1.10 1.30 3.81; H4 0.66 1.62 3.82; C5 -0.38 2.48 2.06; H6 -1.37 2.97 2.19; C7 0.72 3.57 2.03; H8 1.69 3.10 2.28; H9 0.54 4.33 2.81; H10 0.12 -1.82 1.69; H11 -1.79 -0.31 1.67; Al(s) 0.22 -2.09 0.00; Al(s) -0.58 2.03 0.03; Al(s) 1.85 0.41 0.01; Al(s) -2.24 -0.39 0.03; Al(s) 0.97 4.34 0.16"}, "doubts": ["Some of these results are doubtful; see the notes after them."], "notes_on_the_results": {"doubts": ["In DFT 1 of its 5 starts didn't stay whole, and the lowest of those became AlH2* + CH2CHCH2*, so this minimum may be a high and short-lived one, whose energy is no guide to how strongly the face binds it."]}, "run_times": ["a search for a fragment's poses with the learned potential PET-MAD (95 atoms): 580 s on 16 vCPUs (Intel Xeon).", "relaxations with a learned potential, and not DFT (95 atoms): 23 s on one shared H100.", "rev-vdW-DF2 relaxation of a slab, 6 runs (84 to 95 atoms): 53 to 175 s each on 16 vCPUs (AMD EPYC, Intel Xeon).", "rev-vdW-DF2 single point on a slab, with a search for lower electronic states, 4 runs (84 to 95 atoms): 25 to 638 s each on 16 vCPUs (AMD EPYC, Intel Xeon).", "r²SCAN+rVV10 single point on a slab, with a search for lower electronic states, 2 runs (84 to 95 atoms): 214 to 227 s each on 16 vCPUs (Intel Xeon).", "optB88-vdW single point on a slab, with a search for lower electronic states, 2 runs (84 to 95 atoms): 37 to 93 s each on 16 vCPUs (AMD EPYC, Intel Xeon).", "RPBE single point on a slab, with a search for lower electronic states, 2 runs (84 to 95 atoms): 37 to 58 s each on 16 vCPUs (AMD EPYC, Intel Xeon).", "rev-vdW-DF2 force constants of an adsorbate by finite differences in the DFT code, 2 runs (95 atoms): 335 to 984 s each on 16 vCPUs (AMD EPYC, Intel Xeon)."]}